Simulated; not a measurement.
{"formula": "NaTl2RuCl6", "space_group": "Fm-3m", "property": "effective masses", "method": {"name": "r²SCAN+rVV10 without spin–orbit coupling or phonons, as the bare bands' conductivity masses, averaged over each edge's carriers at 300 K", "program": "The DFT code and BoltzTraP2 26.3.1", "known_error": "We have no test on magnets or on bands as narrow as its holes', whose masses depend strongly on the functional, and whose real carriers often hop as small polarons."}, "notes": ["The distance to the next band is the least at one k-point, among the states within 0.1 eV of the edge.", "The masses are averaged over magnetic domains.", "A density-of-states mass is that of one band with both spins which would hold as many carriers.", "Spin–orbit coupling on its heavy atoms can change the masses markedly.", "The moments are held in their order, which a real crystal may have lost at 300 K. Another order, even of nearly the same energy, can halve or double a heavy mass.", "Coordinates of k are in the reciprocal axes of the conventional cell.", "The remaining notes are on the crystal's structure and ground state.", "Without a U, the gap in r²SCAN+rVV10 of a compound with moments on an open d shell can be several times too narrow.", "The magnetic orders were compared without spin–orbit coupling, which is strong on Ru, and can change which is lowest.", "r²SCAN+rVV10 can choose the wrong magnetic order, or give one to a crystal that really has none."], "caution": "Some of these results are doubtful; see the notes after them.", "structure": {"cell": {"a": 9.983}, "sites": [["Na", "4a", 0, 0, 0], ["Tl", "8c", 0.25, 0.25, 0.25], ["Ru", "4b", 0.5, 0.5, 0.5], ["Cl", "24e", 0.2643, 0, 0]], "relaxed_in": "r²SCAN+rVV10", "starting_structure": "a calculated one from the Alexandria database"}, "values": {"electron_mass_mₑ": 1.7, "electron_density_of_states_mass_mₑ": 1.0, "effective_density_of_conduction_states_at_300_K_per_cm3": 2.5e+19, "conduction_bottom_at": "Γ", "distance_to_the_next_conduction_band_of_its_spin_eV": 2.07, "distance_to_the_conduction_bottom_of_the_other_spin_eV": 1.22, "hole_mass_mₑ": 3.1, "hole_density_of_states_mass_mₑ": 5.5, "effective_density_of_valence_states_at_300_K_per_cm3": 3.2e+20, "valence_top_at": "X", "distance_to_the_next_valence_band_of_its_spin_eV": 0.03, "distance_to_the_valence_top_of_the_other_spin_eV": 0.34}, "ground_state": {"method": "r²SCAN+rVV10", "program": "dft", "energy_above_hull_meV_per_atom": 38, "magnetic_order": "ferromagnetic", "kind_of_order_is_decided_in_this_method": false}, "notes_on_the_results": {"notes": ["HSE06 puts the valence top near k = (1, 0.17, 0.17), so the holes' masses may differ from these.", "The gap of these bands, 0.20 eV, is well under HSE06's, 1.66, so their edges may be other states than the real ones, or have other shapes.", "The remaining notes are on the crystal's structure and ground state.", "A distortion to a lower symmetry strains the crystal by up to 0.4% and shifts atoms by up to 0.03 Å, which is averaged out in the structure that is given."]}, "run_times": {"this_property": ["r²SCAN+rVV10 single point with band energies, 6 runs (10 atoms, 196 k-points, spin-polarised): from 11 s (bands at 1 k-point) to 58 s (bands at 320 k-points) on 16 vCPUs (Intel Xeon), summing to 3.1 min.", "BoltzTraP2, band interpolation and Boltzmann transport (10 atoms, 5 bands, 449 irreducible k-points): 5 s on 4 vCPUs (AMD EPYC).", "Together these used 49 vCPU-minutes."]}}